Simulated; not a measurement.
{"formula": "K3LiSe2", "space_group": "Ibam", "property": "spin–orbit splittings at the band edges", "method": {"name": "r²SCAN with spin–orbit coupling", "program": "dft", "known_error": "In our tests on 11 semiconductors with no atom heavier than tellurium, r²SCAN's split-off energies were typically 5% under the measured ones (in Carrier and Wei, arXiv:cond-mat/0403409), while its gaps are usually too narrow, and its spin splittings have had only one test against measurement (Sakano et al., arXiv:1205.3005)."}, "notes": ["The bands, and so the gap, were made self-consistent with spin–orbit coupling, with no atom moved.", "The crystal has an inversion, which with time reversal keeps every level twofold, so no band's spins are split.", "Coordinates of k are in the reciprocal axes of the conventional cell.", "The remaining notes are on the crystal's structure and ground state.", "The gap in r²SCAN+rVV10 is typically 20 to 30% too narrow, by our tests."], "structure": {"cell": {"a": 7.716, "b": 14.154, "c": 6.608}, "sites": [["K", "4a", 0, 0, 0.25], ["K", "8j", 0.1913, 0.3245, 0], ["Li", "4b", 0.5, 0, 0.25], ["Se", "8j", 0.2021, 0.6027, 0]], "relaxed_in": "r²SCAN+rVV10", "starting_structure": "a calculated one from the Alexandria database"}, "values": {"r²SCAN_gap_without_the_coupling_eV": 2.59, "r²SCAN_gap_with_the_coupling_eV": 2.52, "valence_top_at": "near k = (0.33, 0, 0)", "conduction_bottom_at": "Γ", "valence_spin_splitting_meV": 0, "valence_spin_splitting_coefficient_α_eV_Å": 0, "conduction_spin_splitting_meV": 0, "conduction_spin_splitting_coefficient_α_eV_Å": 0}, "ground_state": {"method": "r²SCAN+rVV10", "program": "dft", "energy_above_hull_meV_per_atom": 59, "magnetic_order": "none"}, "notes_on_the_results": {"notes": ["Without the coupling, neither edge is a threefold level that lies clear of the other bands, so no split-off energy is given."]}, "run_times": {"this_property": ["r²SCAN single point, 2 runs (12 atoms): 19 s (120 k-points) and 21 s (32 k-points) on 4 vCPUs (Intel Xeon).", "r²SCAN single point with band energies (12 atoms, 32 k-points, bands at 61 k-points): 15 s on 16 vCPUs (Intel Xeon).", "r²SCAN single point with band energies (12 atoms, 32 k-points, bands at 28 k-points): 15 s on 4 vCPUs (Intel Xeon).", "r²SCAN+SOC single point with band energies (12 atoms, 32 k-points, with a search for the band edges over many further k-points): 18 s on 16 vCPUs (Intel Xeon).", "Together these used 12 vCPU-minutes."]}}